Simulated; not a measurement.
{"formula": "C6H12PN3", "space_group": "R3m", "property": "band gap", "method": {"name": "HSE06, without phonons or spin–orbit coupling, but for the values that name the coupling", "program": "dft", "known_error": "In our tests on crystals of molecules or rare-gas atoms, HSE06's gap was 2 to 4.6 eV narrower than our G₀W₀'s and 3.8 narrower than one measured band gap, though 0.3 above one edge of absorption."}, "notes": ["Coordinates of k are in the reciprocal axes of the conventional cell."], "values": {"band_gap_eV": 5.09, "gap_type": "indirect", "valence_top_at": "zone-boundary point k = (0, 1, 0.5)", "conduction_bottom_at": "zone-boundary point k = (0.5, 0, 0.5)", "least_direct_gap_eV": 5.23, "least_direct_gap_at": "zone-boundary point k = (0, 1, 0.5)", "band_gap_with_spin_orbit_eV": 5.09}, "structure": {"cell": {"a": 9.339, "c": 6.889}, "sites": [["C", "9b", 0.0847, 0.9153, 0], ["C", "9b", 0.2343, 0.7657, 0.3906], ["H", "9b", 0.0841, 0.9159, 0.1589], ["H", "9b", 0.1486, 0.8514, 0.9472], ["H", "18c", 0.1038, 0.3982, 0.3496], ["P", "3a", 0, 0, 0.582], ["N", "9b", 0.2456, 0.7544, 0.6018]], "relaxed_in": "r²SCAN+rVV10", "starting_structure": "a measured one from the Crystallography Open Database"}, "ground_state": {"method": "r²SCAN+rVV10", "program": "dft", "energy_above_hull_meV_per_atom": 231, "band_gap_eV": 4.06, "magnetic_order": "none"}, "notes_on_the_results": {"notes": ["Spin–orbit coupling doesn't change the gap in r²SCAN on this structure, and so is taken not to change HSE06's.", "The remaining notes are on the crystal's structure and ground state.", "Its volume ends 7% smaller than in the measured structure from which it began. The calculation leaves out thermal and zero-point expansion."]}, "run_times": {"this_property": ["HSE06 single point with band energies (22 atoms, 28 k-points, bands at 4 k-points): 14 s on 16 vCPUs (AMD EPYC).", "r²SCAN single point, 2 runs (22 atoms): 8 s (4×4×4 k-mesh) and 16 s (208 k-points) on 4 vCPUs (AMD EPYC).", "r²SCAN single point with band energies (22 atoms, 4×4×4 k-mesh, bands at 63 k-points): 7 s on 16 vCPUs (AMD EPYC).", "r²SCAN single point with band energies, 3 runs (22 atoms, 4×4×4 k-mesh): from 9 s (bands at 12 k-points) to 14 s (bands at 51 k-points) on 4 vCPUs (AMD EPYC), summing to 35 s.", "r²SCAN+SOC single point with band energies (22 atoms, 4×4×4 k-mesh, with a search for the band edges over many further k-points): 14 s on 16 vCPUs (AMD EPYC).", "Together these used 13 vCPU-minutes.", "Of these, the runs added for a study of the band edges with spin–orbit coupling (methods run: r²SCAN, r²SCAN+SOC) used 9.5 vCPU-minutes.", "A calculation may also rest on runs that weren't added for it."]}}